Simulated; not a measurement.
{"formula": "LiI", "space_group": "P6_3/mmc", "property": "band gap under pressure", "method": {"name": "r²SCAN+rVV10, from cells of slightly less and more volume with the shape and atoms relaxed, at 0 K", "program": "dft", "known_error": "In our tests of r²SCAN on nine mostly stiff crystals without moments, the gap's dE/d ln V was on average 1.0 eV from the measured one and its dE/dP 7 meV per GPa, though a soft crystal's error per GPa can be many times that."}, "notes": ["The slopes leave out spin–orbit coupling, which can change them.", "The remaining notes are on the crystal's structure and ground state.", "The gap of a halide in r²SCAN+rVV10 is typically 25 to 35% too narrow, by our tests.", "With spin–orbit coupling a gap in r²SCAN+rVV10 is usually too narrow, so it needn't be nearer the real one than the gap without."], "caution": "Some of these results are doubtful; see the notes after them.", "values": {"gap_slope_with_pressure_meV_per_GPa": null, "gap_slope_with_log_volume_eV": null, "least_direct_gap_slope_with_log_volume_eV": null, "hydrostatic_bulk_modulus_GPa": 23.0}, "measured": ["Measured on LiI (Fm-3m): bulk modulus 17.1 GPa (ultrasonics).", "Measured on LiI (Fm-3m): bulk modulus 17.26 GPa (298 K, isothermal).", "Measured on LiI (Fm-3m): bulk modulus 17.3 GPa (ultrasonic)."], "structure": {"cell": {"a": 4.195, "c": 6.93}, "sites": [["Li", "2a", 0, 0, 0], ["I", "2c", "1/3", "2/3", 0.25]], "relaxed_in": "r²SCAN+rVV10", "starting_structure": "a calculated one from the Materials Project"}, "ground_state": {"method": "r²SCAN+rVV10", "program": "dft", "energy_above_hull_meV_per_atom": 0, "band_gap_eV": 5.1, "band_gap_with_spin_orbit_eV": 4.76, "magnetic_order": "none"}, "notes_on_the_results": {"notes": ["With 2% less and more volume (steps of 0.02 in ln V), and the shape and atoms relaxed, the pressure changes by +0.48 and −0.44 GPa, which is a bulk modulus of 23.0 GPa. Each 1% of volume changes a by 0.32% and c by 0.35%.", "The r²SCAN+rVV10 gap changes by +2 meV when squeezed and by −21 meV when stretched. Those make no single slope. The squeezed side alone gives a dE/d ln V of −0.10 eV and the stretched side −1.06, and neither counts as a result.", "The least direct gap changes by +34 meV when squeezed and by −96 meV when stretched. Those make no single slope. The squeezed side alone gives a dE/d ln V of −1.72 eV and the stretched side −4.80, and neither counts as a result."]}, "run_times": {"this_property": ["r²SCAN+rVV10 relaxation in a fixed cell, 5 runs (4 atoms, 486 k-points, 1 step): 9 s each on 4 vCPUs (Intel Xeon), summing to 45 s.", "r²SCAN+rVV10 single point with band energies, 3 runs (4 atoms, 144 k-points): from 9 s (bands at 52 k-points) to 10 s (bands at 51 k-points) on 4 vCPUs (Intel Xeon), summing to 29 s.", "Together these used 4.9 vCPU-minutes."]}}